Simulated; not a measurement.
{"formula": "HgGeTe", "space_group": "P3m1", "property": "relaxed structure and formation energy", "method": {"name": "r²SCAN+rVV10", "program": "dft", "known_error": "On compounds with a large volume per atom in our tests, it missed measured formation enthalpies by 0.06 eV per atom and volumes by 1.7% on average. Its competing phases and elements may have used one too. Put on one zero, their energies agreed within 0.13 meV per atom in nine of ten, but about one magnetic run in fifty ended in another state."}, "notes": ["The values with spin–orbit coupling rest on a further run, with no atom moved. All the others leave it out.", "The hull is built from a list of measured and predicted phases of these elements, in the same method. Most of those were relaxed by a learned potential and then loosely by DFT, which in a few left the potential's cell as it was.", "The states at the Fermi level are averaged over about 0.1 eV.", "Our list of phases has no other structure of this formula, so none was compared."], "values": {"formation_energy_eV_per_atom": 0.023, "energy_above_hull_meV_per_atom": 131, "cohesive_energy_eV_per_atom": 2.41, "band_gap_eV": 0.0, "states_at_fermi_level_per_eV_per_atom": 0.21, "unenhanced_sommerfeld_coefficient_mJ_per_K2_per_mol_of_atoms": 0.51, "density_g_per_cm3": 8.21, "volume_Å3_per_atom": 27.02, "magnetic_order": "none", "formation_energy_with_spin_orbit_eV_per_atom": 0.031, "band_gap_with_spin_orbit_eV": 0.0, "states_at_fermi_level_with_spin_orbit_per_eV_per_atom": 0.24, "dimensions_of_bonding": 3, "is_polar": true, "nearest_neighbours_Å": {"Ge–Te": 2.82, "Hg–Ge": 2.95}, "neighbours": {"Hg": "3 Ge at 2.95 Å and 3 Te at 3.28 Å", "Ge": "3 Te at 2.82 Å and 3 Hg at 2.95 Å", "Te": "3 Ge at 2.82 Å and 3 Hg at 3.28 Å"}, "lowest_mixture_of_other_formulas": [{"formula": "HgTe", "space_group": "F-43m", "share_of_atoms": 0.667, "formation_energy_eV_per_atom": -0.161, "structure_is_from": "the Materials Project"}, {"formula": "Ge", "share_of_atoms": 0.333}], "energy_above_that_mixture_meV_per_atom": 131}, "structure": {"cell": {"a": 4.114, "c": 5.531}, "sites": [["Hg", "1a", 0, 0, 0], ["Ge", "1b", "1/3", "2/3", 0.316], ["Te", "1c", "2/3", "1/3", 0.5908]], "relaxed_in": "r²SCAN+rVV10", "before_relaxation": {"source": "a calculated one from the Alexandria database", "space_group": "P3m1", "cell": {"a": 4.251, "c": 5.722}, "sites": [["Hg", "1a", 0, 0, 0], ["Ge", "1b", "1/3", "2/3", 0.3229], ["Te", "1c", "2/3", "1/3", 0.5733]]}}, "notes_on_the_results": {"notes": ["DFT reaches this structure both by itself and after a learned potential has taken the relaxation's first steps. No distortion of lower symmetry was looked for, except any that an order of spins or orbitals brings, so the crystal may be unstable against one.", "Through its 3 Te, Hg shares edges with 3 Ge, and corners with 6 Hg (Hg–Te–Hg 78°) and 3 Ge. Through its 3 Te, Ge shares edges with 3 Hg, and corners with 3 Hg and 6 Ge (Ge–Te–Ge 94°).", "The formation energy is relative to solid Hg, diamond Ge and trigonal Te.", "No lower state came from starting with parallel spins.", "Its electrons could fill whole bands, but these overlap the next by at least 0.97 eV."]}, "run_times": {"relaxation_and_ground_state": ["The learned potential PET-MAD, first guess at the structure, which DFT may not use (3 atoms): 8 s on 4 vCPUs (AMD EPYC).", "r²SCAN+rVV10 single point, 5 runs (3 atoms): from 6 s (144 k-points, spin-polarised) to 13 s (525 k-points, spin-polarised, light settings) on 4 vCPUs (Intel Xeon), summing to 43 s.", "r²SCAN+rVV10 relaxation, 5 runs (3 atoms): from 13 s (108 k-points, 8 steps) to 80 s (2,916 k-points, 7 steps) on 4 vCPUs (Intel Xeon), summing to 2.4 min.", "r²SCAN+rVV10 single point with band energies (3 atoms, 700 k-points, bands at 304 k-points): 38 s on 4 vCPUs (Intel Xeon Platinum 8259CL).", "r²SCAN+rVV10 single point with density of states (3 atoms, 2,112 k-points): 45 s on 4 vCPUs (AMD EPYC 7R13).", "r²SCAN+rVV10+SOC single point with density of states (3 atoms, 2,112 k-points): 3 s on one H100 GPU.", "Together these used 19 vCPU-minutes and 3 s of an H100."]}}